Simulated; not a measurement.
{"formula": "Tl3WO3F3", "space_group": "R3", "property": "relaxed structure and formation energy", "method": {"name": "r²SCAN", "program": "our DFT code", "known_error": "On oxides and halides in our tests, it missed measured formation enthalpies by 0.07 eV per atom and volumes by 1% on average. Its competing phases and elements may have used any of our builds. Put on one zero, their energies agreed within 0.13 meV per atom in nine of ten, but about one magnetic run in fifty ended in another state."}, "notes": ["A learned potential took the relaxation's first steps, and DFT finished it. No distortion of lower symmetry was looked for, except any that an order of spins or orbitals brings, so the crystal may be unstable against one.", "The values with spin–orbit coupling rest on a further run, with no atom moved. All the others leave it out. In our tests on six compounds, our DFT code and VASP differed by 0.01 eV per atom on average in the coupling's effect on the formation energy.", "The hull is built from a list of measured and predicted phases of these elements, in the same method. Most of those were relaxed by a learned potential and then loosely by DFT, which in a few left the potential's cell as it was.", "In our tests the cohesive energies of 22 transition metals missed by 0.4 eV per atom on average, and a compound carries its elements' errors in proportion.", "Without spin–orbit coupling, which lowers free atoms of Tl, Pb, Bi and Po, the cohesive energy is too high.", "A label such as Tl1 counts that element's sites, in the structure's order.", "The formation energy is relative to hcp Tl, bcc W, O₂ molecules and F₂ molecules.", "In a wide-gap oxide of Ti, V, Nb, Ta, Mo or W, the gap in r²SCAN is typically 0 to 15% below the measured edge of absorption, by our tests.", "With spin–orbit coupling a gap in r²SCAN is usually too narrow, so it needn't be nearer the real one than the gap without."], "structure": {"cell": {"a": 6.49, "c": 15.187}, "sites": [["Tl", "3a", 0, 0, 0], ["Tl", "3a", 0, 0, 0.2377], ["Tl", "3a", 0, 0, 0.4944], ["W", "3a", 0, 0, 0.7472], ["O", "9b", 0.0606, 0.4585, 0.4649], ["F", "9b", 0.1313, 0.7104, 0.3172]], "relaxed_in": "r²SCAN", "before_relaxation": {"source": "a calculated one from the Open Quantum Materials Database", "space_group": "R3", "cell": {"a": 6.399, "c": 14.71}, "sites": [["Tl", "3a", 0, 0, 0], ["Tl", "3a", 0, 0, 0.2409], ["Tl", "3a", 0, 0, 0.4876], ["W", "3a", 0, 0, 0.7501], ["O", "9b", 0.0554, 0.4515, 0.4703], ["F", "9b", 0.1253, 0.7074, 0.3167]]}}, "values": {"formation_energy_eV_per_atom": -2.082, "energy_above_hull_meV_per_atom": 0, "cohesive_energy_eV_per_atom": 4.62, "band_gap_eV": 3.65, "gap_is_direct": false, "least_direct_gap_eV": 4.01, "density_g_per_cm3": 8.11, "volume_Å3_per_atom": 18.47, "magnetic_order": "none", "formation_energy_with_spin_orbit_eV_per_atom": -2.019, "band_gap_with_spin_orbit_eV": 3.34, "least_direct_gap_with_spin_orbit_eV": 3.67, "dimensions_of_bonding": 3, "is_polar": true, "nearest_neighbours_Å": {"W–O": 1.78, "W–F": 2.08, "Tl–F": 2.7}, "neighbours": {"Tl1": "3 F at 2.79 Å [TlF₃ trigonal plane]", "Tl2": "3 F at 2.70 Å and 3 O at 2.78 Å [TlF₃O₃ octahedron, angles 84 to 102°]", "Tl3": "3 F at 2.79 Å and 3 O at 2.84 Å", "W": "3 O at 1.78 Å and 3 F at 2.08 Å [WO₃F₃ octahedron, uneven bonds, angles 76 to 102°]", "O": "1 W at 1.78 Å and 2 Tl at 2.78 and 2.84 Å", "F": "1 W at 2.08 Å and 3 Tl (1 at 2.70 and 2 at 2.79 Å)"}, "shortest_distances_of_other_pairs_Å": {"Tl–Tl": 3.61, "Tl–W": 3.84}, "lowest_mixture_of_other_formulas": [{"formula": "Tl2W2O7", "space_group": "P2_1/c", "share_of_atoms": 0.367, "formation_energy_eV_per_atom": -1.999, "structure_is_by_analogy": true}, {"formula": "TlF", "space_group": "Pbcm", "share_of_atoms": 0.333, "formation_energy_eV_per_atom": -1.882, "structure_is_from": "the Materials Project"}, {"formula": "Tl2WO2F4", "space_group": "C2", "share_of_atoms": 0.3, "formation_energy_eV_per_atom": -2.366, "structure_is_from": "our own calculations"}], "energy_above_that_mixture_meV_per_atom": -12}, "notes_on_the_results": {"notes": ["Through its 3 F, Tl1 shares corners with 6 Tl (Tl–F–Tl 94 to 110°) and 3 W. Through its 3 O and 3 F, Tl2 shares edges with 3 Tl, and corners with 3 Tl (Tl–F–Tl 94°) and 6 W. Through its 3 O and 3 F, Tl3 shares a face with 1 W, edges with 3 Tl, and corners with 3 Tl (Tl–F–Tl 110°) and 3 W. Through its 3 O and 3 F, W shares a face with 1 Tl, and corners with 12 Tl.", "Another structure of this formula, one from our own calculations in space group Pc, lies 3 meV per atom below the crystal, which counts as a tie, and has nearly the same volume.", "No moments survive from a start with parallel spins.", "The band gap is indirect, from Γ to a point near k = (0.47, −0.24, 1.43). The least direct gap lies at a point near k = (0.17, 0.02, 0.02). Here k is in the reciprocal axes of the conventional cell."]}, "run_times": {"relaxation_and_ground_state": ["The learned potential PET-MAD, first guess at the structure, which DFT may not use (10 atoms): 12 s on 4 vCPUs (AMD EPYC).", "Our DFT code, r²SCAN single point, 2 runs (10 atoms): 4 s (50 k-points) and 21 s (4×4×4 k-mesh, spin-polarised) on 4 vCPUs.", "Our DFT code, r²SCAN relaxation (10 atoms, 4×4×4 k-mesh, 8 steps): 35 s on 4 vCPUs (Intel Xeon).", "Our DFT code, r²SCAN relaxation (10 atoms, 6×6×6 k-mesh, 2 steps): 12 s on 16 vCPUs (Intel Xeon).", "Our DFT code, r²SCAN single point with band energies, 3 runs (10 atoms, 4×4×4 k-mesh): from 7 s (bands at 30 k-points) to 28 s (bands at 81 k-points) on 4 vCPUs, summing to 48 s.", "Our DFT code, r²SCAN+SOC single point with band energies, 2 runs (10 atoms, 50 k-points): 8 s (bands at 11 k-points) and 11 s (with a search for the band edges over many further k-points) on 16 vCPUs (Intel Xeon).", "Together these used 16 vCPU-minutes."]}}